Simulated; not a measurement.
{"formula": "Bi2S3", "space_group": "Pnma", "property": "the elastic constants, and the bulk, shear and Young's moduli, in a hybrid", "method": {"name": "small strains in a hybrid, starting from the crystal as relaxed in PBE0", "program": "dft", "run_in": "PBE0", "as_run": ["The DFT code strained the relaxed crystal in PBE0. Its stresses are corrected for a coarse k-mesh by runs of r²SCAN."], "by_quantity": ["bulk modulus: PBE0, Hill's mean"], "in_general": "The crystal is strained slightly along each independent direction, in the hybrid that relaxed it and its own magnetic order. Each cell's atoms are relaxed on a coarse k-mesh, and r²SCAN's change of stress on a fine one corrects for that, except in a magnetic or correlated insulator, or where a strain nearly closes r²SCAN's gap. The moduli are Hill's means at 0 K. The DFT code relaxes the crystal and each strained cell's atoms, and gives the stresses. Our own scripts combine them and fit the constants."}, "notes": ["The DFT code strained the relaxed crystal in PBE0. Its stresses are corrected for a coarse k-mesh by runs of r²SCAN."], "caution": "Some of these results are doubtful; see the notes after them.", "values": {"bulk_modulus_in_GPa": 24, "shear_modulus_in_GPa": 12, "Young's_modulus_in_GPa": 30}, "structure": {"cell": {"a": 11.72, "b": 3.978, "c": 11.192}, "sites": [["Bi", "4c", 0.0239, 0.25, 0.1739], ["Bi", "4c", 0.3469, 0.25, 0.9673], ["S", "4c", 0.0467, 0.25, 0.6279], ["S", "4c", 0.2087, 0.25, 0.3107], ["S", "4c", 0.3779, 0.25, 0.5566]], "relaxed_in": "PBE0", "starting_structure": "a measured one from the Crystallography Open Database"}, "notes_on_the_results": {"notes": ["Elastic constants in GPa (atoms relaxed under strains of about 1%, x along a and y in the plane of a and b): C₁₁ = 22.6, C₁₂ = 12.6, C₁₃ = 11.1, C₂₂ = 90.9, C₂₃ = 21.7, C₃₃ = 54.1, C₄₄ = 28.5, C₅₅ = 18.5, C₆₆ = 1.5.", "A polycrystal, by Hill's mean: bulk modulus 24.2 GPa, shear modulus 11.8 GPa, Young's modulus 30.4 GPa, Poisson's ratio 0.29. The crystal is so anisotropic that the mean is only a rough guide, since Reuss's and Voigt's bounds put the bulk modulus between 19.8 and 28.7 GPa and the shear modulus between 5.7 and 17.8 GPa.", "Held at the hybrid's lattice and not its own, and with its atoms relaxed, r²SCAN gives a bulk modulus of 27.4 GPa and a shear modulus of 12.8 GPa."]}, "run_times": {"this_calculation": ["r²SCAN relaxation in a fixed cell for the elastic constants, 7 runs (20 atoms, 40 k-points): from 27 s (6 steps) to 86 s (7 steps) on 16 vCPUs, summing to 5.7 min.", "PBE0 relaxation in a fixed cell for the elastic constants, 6 runs (20 atoms, 12 k-points): from 6.8 min (4 steps) to 12 min (5 steps) on 16 vCPUs, summing to 49 min.", "r²SCAN single point for the elastic constants, 12 runs (20 atoms): from 11 s (12 k-points) to 19 s (40 k-points) on 4 vCPUs (AMD EPYC), summing to 3.0 min.", "Together these used 15 vCPU-hours."]}}